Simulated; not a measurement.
{"formula": "Sr2CaBiO6", "space_group": "C2/m", "property": "Bader charges", "method": {"name": "r²SCAN, with Bader's analysis of the density", "program": "our DFT code", "known_error": "In our tests on over 100 crystals, our DFT code's and VASP's mean charges of an element differed by 0.01 e in the median, and by about 0.3 e at most, in perchlorates, where our DFT code's match a calculation with all the electrons."}, "notes": ["Sites are numbered by element in the order of the structure's list, and are given only where an element's atoms differ by 0.05 e or more.", "A Bader charge is not an oxidation state: in a salt it's usually smaller, and in an alloy it also counts how the atoms share the space.", "Our own script averages the atoms' charges, and gives any maximum of the density on a bond between two like atoms of a non-metal or metalloid to those atoms.", "Electrons between the atoms, as in an electride, count as an atom's unless the density has a maximum there.", "The values leave out spin–orbit coupling.", "The remaining notes are on the crystal's structure and ground state.", "r²SCAN can give a metal moments that are too large, or that the real one lacks, and can choose the wrong order."], "caution": "The crystal's structure or ground state is in some doubt; see the notes after the results.", "values": {"mean_charges_e": {"Sr": 1.63, "Ca": 1.58, "Bi": 2.61, "O": -1.24}, "charges_of_unlike_sites_e": {"O1": -1.2, "O2": -1.26}, "mean_basin_volumes_Å3": {"Sr": 17.6, "Ca": 11.3, "Bi": 12.2, "O": 15.7}}, "structure": {"cell": {"a": 10.346, "b": 6.003, "c": 5.975, "beta": 124.58}, "sites": [["Sr", "4i", 0.2474, 0, 0.7234], ["Ca", "2a", 0, 0, 0], ["Bi", "2d", 0, 0.5, 0.5], ["O", "4i", 0.265, 0, 0.1573], ["O", "8j", 0.0616, 0.2585, 0.3261]], "relaxed_in": "r²SCAN", "starting_structure": "a calculated one from the Alexandria database"}, "ground_state": {"method": "r²SCAN", "program": "our DFT code", "energy_above_hull_meV_per_atom": 93, "magnetic_order": "ferromagnetic"}, "notes_on_the_results": {"notes": ["The remaining notes are on the crystal's structure and ground state.", "The crystal's carriers and moments are those of holes in its anions' p bands. A functional without exact exchange spreads such holes too far, and so can a hybrid on the same symmetric structure. A real crystal would probably trap them, on single anions or in bonds between two, and not be a magnetic metal."]}, "run_times": {"this_property": ["Our DFT code, r²SCAN single point with Bader charges (10 atoms, 576 k-points, spin-polarised): 62 s on 16 vCPUs (Intel Xeon)."]}}